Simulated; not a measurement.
{"material": "Co(0001) on TiN(001) (rock salt structure)", "family": "metal films on conducting carbides and nitrides", "design": {"metal": "Co(0001)", "substrate": "TiN(001)"}, "interface": "Co(0001) on TiN(001) (rock salt structure)", "metal_structure": "hcp", "model": "A clean film on a clean face, at 0 K. It is strained to a common cell with at least six of its atoms to a layer, and never to a smaller one or a multiple of that, even where the two lattices match, so it usually meets the face at many different sites. The work of adhesion is the work to part them, or twice the metal's surface energy if that is less. The contact angle follows from it by the Young–Dupré equation.", "method": "r²SCAN+rVV10 with PAW at 450 eV, in the DFT code. The learned potential PET-MAD searched for the face's reconstruction and the film's placing, and DFT relaxed the lowest that it found, with the ceramic's lower half held and the film's outer layers rigid. There is no dipole correction. Each material's crystal and surface energy, and an insulator's band edges, were calculated once beforehand, and aren't among this design's timed runs.", "check_against_measurements": {"summary": "The work of adhesion was compared with published wetting, mostly read at second hand (Samsonov 1980, Xiao 1996, Nicholas 1998, Frage 2002, and others). Nearly all is of liquid drops, whose works were divided by 0.78, the median ratio of the liquids' measured tensions to the calculated surface energies. Only six pairs on these crystals were scored, too few for a verdict. Changes between Ag, Cu, Co and Ni on TiN were 0.89 J/m² off, against 1.68 for predicting none. The one change of substrate was 2.7 J/m² off, against a single doubtful angle for Co on ZrN, so the least change is supported only for a change of metal. On TiN and TiC, Ag, Cu, Co and Sn came out 0.5 to 1.2 J/m² too high. Pairs that reacted in the laboratory or were disputed were left out, though some are allowed here, such as Co on TiC. The angle was not scored, and the height is unchecked. Those six are all on the rock salt structure. Two that were found later, Cu on Mo₂C and Ag on Ti₂SnC, were missed by 0.1 and 0.2 J/m². The second was calculated to wet fully, so its value is just twice silver's surface energy. The other structures are unchecked, as are films of Sb, Bi and compounds.", "properties": {"work of adhesion": {"bar": "missed, with an error in a change of 1.30 J/m² where at most 0.45 was allowed, on 4 independent changes where 8 were needed", "least_change_taken_as_resolved": "1.5 J/m²"}}}, "warnings": ["The pair was screened for reactions by a potential with no spin, which can miss this metal's."], "work_of_adhesion_J_per_m2": 2.66, "work_to_part_J_per_m2": 2.66, "work_to_part_before_sides_relax_J_per_m2": 3.83, "work_to_part_by_PET_MAD_J_per_m2": 2.63, "contact_angle_degrees": 88, "metal_surface_energy_J_per_m2": 2.55, "ceramic_surface_energy_mean_of_both_faces_J_per_m2": 1.86, "first_layer_above_highest_ceramic_atom_angstrom": 2.11, "first_layer_to_nearest_ceramic_atom": {"Co–Ti": {"least_angstrom": 2.43, "mean_angstrom": 2.57}, "Co–N": {"least_angstrom": 1.99, "mean_angstrom": 2.55}}, "area_angstrom2": 71.4, "film_principal_strains": [-0.0102, -0.0204], "angle_as_laid_between_film_shortest_in_plane_bond_and_face_shortest_repeat_degrees": 15.3, "k_mesh": [6, 2, 1], "structure_relaxed_by_PET_MAD": {"cell_angstrom": [[2.988, 2.988, 0.0], [-11.951, 11.951, 0.0], [0.0, 0.0, 25.504]], "elements": ["Ti", "Ti", "Ti", "Ti", "Ti", "Ti", "Ti", "Ti", "N", "N", "N", "N", "N", "N", "N", "N", "Ti", "Ti", "Ti", "Ti", "Ti", "Ti", "Ti", "Ti", "N", "N", "N", "N", "N", "N", "N", "N", "Ti", "Ti", "Ti", "Ti", "Ti", "Ti", "Ti", "Ti", "N", "N", "N", "N", "N", "N", "N", "N", "Ti", "Ti", "Ti", "Ti", "Ti", "Ti", "Ti", "Ti", "N", "N", "N", "N", "N", "N", "N", "N", "Co", "Co", "Co", "Co", "Co", "Co", "Co", "Co", "Co", "Co", "Co", "Co", "Co", "Co", "Co", "Co", "Co", "Co", "Co", "Co", "Co", "Co", "Co", "Co", "Co", "Co", "Co", "Co", "Co", "Co", "Co", "Co", "Co", "Co", "Co", "Co", "Co", "Co", "Co", "Co", "Co", "Co", "Co", "Co", "Co", "Co", "Co", "Co", "Co", "Co", "Co", "Co", "Co", "Co", "Co", "Co"], "positions_angstrom": [[-7.469, 10.456, 5.66], [-7.469, 13.444, 5.66], [-4.482, 7.469, 5.66], [-4.482, 10.456, 5.66], [-1.494, 4.481, 5.66], [-1.494, 7.469, 5.66], [1.494, 1.493, 5.66], [1.494, 4.481, 5.66], [-8.963, 11.95, 5.5], [2.987, 2.987, 5.5], [-5.976, 8.963, 5.5], [-5.976, 11.95, 5.5], [-2.988, 5.975, 5.5], [-2.988, 8.963, 5.5], [-0.0, 2.987, 5.5], [-0.0, 5.975, 5.5], [-8.963, 8.963, 7.657], [-8.963, 11.95, 7.657], [-5.975, 5.975, 7.657], [-5.975, 8.963, 7.657], [-2.988, 2.988, 7.657], [-2.988, 5.975, 7.657], [0.0, 0.0, 7.657], [-0.0, 2.988, 7.657], [-7.469, 10.457, 7.657], [-10.457, 10.457, 7.657], [-4.482, 7.469, 7.657], [-7.469, 7.469, 7.657], [-1.494, 4.481, 7.657], [-4.482, 4.481, 7.657], [1.494, 1.494, 7.657], [-1.494, 1.494, 7.657], [-7.472, 10.461, 9.754], [-10.458, 10.459, 9.752], [-4.479, 7.468, 9.754], [-7.465, 7.466, 9.753], [-1.484, 4.473, 9.744], [-4.48, 4.482, 9.729], [1.493, 1.496, 9.729], [-1.502, 1.504, 9.746], [-8.959, 11.949, 9.821], [-0.001, 0.004, 9.784], [-5.967, 8.957, 9.817], [-8.966, 8.968, 9.817], [-2.981, 5.972, 9.784], [-5.974, 5.976, 9.821], [-0.002, 2.993, 9.819], [-2.979, 2.982, 9.819], [-5.979, 11.957, 11.969], [-8.984, 11.977, 12.078], [-2.96, 8.939, 12.082], [-5.966, 8.958, 11.966], [-0.006, 5.989, 12.028], [-2.97, 5.963, 11.866], [2.979, 3.002, 11.866], [0.015, 2.98, 12.034], [-7.464, 10.455, 11.858], [-7.502, 13.478, 11.918], [-4.444, 7.433, 11.923], [-4.479, 10.458, 11.856], [-1.502, 4.494, 11.89], [-1.484, 7.464, 11.823], [1.492, 1.5, 11.822], [1.51, 4.469, 11.893], [-10.525, 13.515, 13.776], [-8.084, 14.047, 13.898], [-12.267, 15.24, 14.295], [-10.011, 15.979, 13.846], [-13.887, 16.869, 13.844], [-11.64, 17.602, 14.293], [-15.825, 18.8, 13.893], [-13.366, 19.344, 13.777], [-17.435, 20.404, 14.261], [-15.077, 21.03, 14.332], [-19.153, 22.128, 13.796], [-16.705, 22.668, 13.795], [-20.79, 23.755, 14.33], [-18.43, 24.386, 14.26], [-10.844, 14.909, 16.018], [-8.538, 15.56, 15.884], [-12.642, 16.642, 16.109], [-10.243, 17.23, 16.11], [-14.312, 18.346, 15.882], [-11.975, 19.024, 16.016], [-16.022, 20.013, 16.122], [-13.618, 20.673, 16.029], [-17.722, 21.801, 16.009], [-15.405, 22.414, 16.114], [-19.408, 23.429, 16.114], [-17.032, 24.1, 16.009], [-9.198, 13.263, 16.029], [-18.821, 25.8, 16.122], [-10.541, 13.567, 18.0], [-8.193, 14.207, 18.0], [-12.248, 15.274, 18.0], [-9.9, 15.914, 18.0], [-13.955, 16.981, 18.0], [-11.608, 17.622, 18.0], [-15.662, 18.689, 18.0], [-13.315, 19.329, 18.0], [-17.37, 20.396, 18.0], [-15.022, 21.036, 18.0], [-19.077, 22.103, 18.0], [-16.729, 22.743, 18.0], [-20.784, 23.81, 18.0], [-18.437, 24.45, 18.0], [-10.896, 14.919, 20.004], [-8.549, 15.559, 20.004], [-12.604, 16.626, 20.004], [-10.256, 17.266, 20.004], [-14.311, 18.333, 20.004], [-11.963, 18.973, 20.004], [-16.018, 20.04, 20.004], [-13.671, 20.68, 20.004], [-17.725, 21.747, 20.004], [-15.378, 22.388, 20.004], [-19.432, 23.455, 20.004], [-17.085, 24.095, 20.004], [-9.189, 13.211, 20.004], [-18.792, 25.802, 20.004]]}, "structure_relaxed_by_DFT": {"cell_angstrom": [[2.988, 2.988, 0.0], [-11.951, 11.951, 0.0], [0.0, 0.0, 25.504]], "elements": ["Ti", "Ti", "Ti", "Ti", "Ti", "Ti", "Ti", "Ti", "N", "N", "N", "N", "N", "N", "N", "N", "Ti", "Ti", "Ti", "Ti", "Ti", "Ti", "Ti", "Ti", "N", "N", "N", "N", "N", "N", "N", "N", "Ti", "Ti", "Ti", "Ti", "Ti", "Ti", "Ti", "Ti", "N", "N", "N", "N", "N", "N", "N", "N", "Ti", "Ti", "Ti", "Ti", "Ti", "Ti", "Ti", "Ti", "N", "N", "N", "N", "N", "N", "N", "N", "Co", "Co", "Co", "Co", "Co", "Co", "Co", "Co", "Co", "Co", "Co", "Co", "Co", "Co", "Co", "Co", "Co", "Co", "Co", "Co", "Co", "Co", "Co", "Co", "Co", "Co", "Co", "Co", "Co", "Co", "Co", "Co", "Co", "Co", "Co", "Co", "Co", "Co", "Co", "Co", "Co", "Co", "Co", "Co", "Co", "Co", "Co", "Co", "Co", "Co", "Co", "Co", "Co", "Co", "Co", "Co"], "positions_angstrom": [[-7.469, 10.456, 5.66], [-7.469, 13.444, 5.66], [-4.482, 7.469, 5.66], [-4.482, 10.456, 5.66], [-1.494, 4.481, 5.66], [-1.494, 7.469, 5.66], [1.494, 1.493, 5.66], [1.494, 4.481, 5.66], [-8.963, 11.95, 5.5], [2.987, 2.987, 5.5], [-5.976, 8.963, 5.5], [-5.976, 11.95, 5.5], [-2.988, 5.975, 5.5], [-2.988, 8.963, 5.5], [-0.0, 2.987, 5.5], [-0.0, 5.975, 5.5], [-8.963, 8.963, 7.657], [-8.963, 11.95, 7.657], [-5.975, 5.975, 7.657], [-5.975, 8.963, 7.657], [-2.988, 2.988, 7.657], [-2.988, 5.975, 7.657], [0.0, 0.0, 7.657], [0.0, 2.988, 7.657], [-7.469, 10.457, 7.657], [-10.457, 10.457, 7.657], [-4.482, 7.469, 7.657], [-7.469, 7.469, 7.657], [-1.494, 4.481, 7.657], [-4.482, 4.481, 7.657], [1.494, 1.494, 7.657], [-1.494, 1.494, 7.657], [-7.477, 10.464, 9.756], [-10.453, 10.453, 9.748], [-4.486, 7.473, 9.748], [-7.462, 7.461, 9.757], [-1.487, 4.472, 9.769], [-4.486, 4.483, 9.755], [1.496, 1.49, 9.756], [-1.503, 1.501, 9.769], [-8.962, 11.948, 9.812], [-0.001, -0.002, 9.792], [-5.975, 8.961, 9.794], [-8.965, 8.963, 9.794], [-2.989, 5.974, 9.792], [-5.978, 5.976, 9.812], [-0.005, 2.99, 9.821], [-2.986, 2.983, 9.821], [-5.986, 11.96, 11.891], [-8.963, 11.95, 12.035], [-2.988, 8.963, 12.036], [-5.966, 8.952, 11.892], [-0.018, 5.989, 11.981], [-3.01, 5.995, 11.873], [3.008, 2.965, 11.873], [0.014, 2.97, 11.981], [-7.465, 10.449, 11.831], [-7.472, 13.444, 11.853], [-4.481, 7.466, 11.855], [-4.49, 10.461, 11.831], [-1.518, 4.499, 11.883], [-1.505, 7.474, 11.831], [1.499, 1.482, 11.831], [1.512, 4.457, 11.883], [-10.501, 13.525, 13.815], [-8.177, 14.149, 14.224], [-12.266, 15.221, 14.421], [-10.019, 16.006, 13.933], [-13.871, 16.87, 13.932], [-11.668, 17.611, 14.421], [-15.729, 18.713, 14.222], [-13.364, 19.375, 13.816], [-17.41, 20.389, 14.348], [-15.068, 21.008, 14.465], [-19.172, 22.2, 13.801], [-16.641, 22.656, 13.801], [-20.82, 23.772, 14.465], [-18.452, 24.419, 14.348], [-10.82, 14.949, 16.165], [-8.511, 15.638, 16.031], [-12.641, 16.646, 16.288], [-10.244, 17.237, 16.288], [-14.24, 18.379, 16.029], [-11.941, 19.057, 16.165], [-16.013, 20.022, 16.311], [-13.615, 20.677, 16.232], [-17.68, 21.846, 16.102], [-15.39, 22.434, 16.276], [-19.393, 23.45, 16.276], [-16.994, 24.148, 16.102], [-9.2, 13.275, 16.233], [-18.818, 25.814, 16.312], [-10.538, 13.577, 18.288], [-8.191, 14.217, 18.288], [-12.245, 15.284, 18.288], [-9.898, 15.924, 18.288], [-13.952, 16.991, 18.288], [-11.605, 17.631, 18.288], [-15.66, 18.698, 18.288], [-13.312, 19.338, 18.288], [-17.367, 20.406, 18.288], [-15.02, 21.046, 18.288], [-19.074, 22.113, 18.288], [-16.727, 22.753, 18.288], [-20.781, 23.82, 18.288], [-18.434, 24.46, 18.288], [-10.894, 14.928, 20.291], [-8.546, 15.568, 20.291], [-12.601, 16.636, 20.291], [-10.254, 17.276, 20.291], [-14.308, 18.343, 20.291], [-11.961, 18.983, 20.291], [-16.015, 20.05, 20.291], [-13.668, 20.69, 20.291], [-17.722, 21.757, 20.291], [-15.375, 22.397, 20.291], [-19.43, 23.464, 20.291], [-17.082, 24.105, 20.291], [-9.186, 13.221, 20.291], [-18.79, 25.812, 20.291]]}, "run_times": ["search of a film's placings with PET-MAD (120 atoms): 60 s on 16 vCPUs (Intel Xeon).", "r²SCAN+rVV10 relaxation of a slab (120 atoms): 608 s on 60 vCPUs (AMD EPYC).", "r²SCAN+rVV10 relaxation of a slab, 4 runs (56 to 64 atoms): 73 to 1,873 s each on 16 vCPUs (AMD EPYC, Intel Xeon)."]}